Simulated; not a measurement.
{"series": "β-Hydride elimination from OEt in In(OEt)Z2, in the gas", "what_changes": "the ligand Z, which stays", "about": "These values are gathered from the members' own records, and the series may have further members that aren't given here. A pair of members is compared in the methods that have both. The methods disagree on it if two put it in opposite orders, each by more than any stated margin, and it's otherwise too close to tell if one is within that margin. Signs are counted likewise. A percentage is null where the mean size is within the margin. Agreement between methods doesn't show that they're right.", "quantities": [{"quantity": "the reaction's enthalpy at 298 K, in kJ/mol", "methods_and_checks": ["Single points, in Gaussian bases, on PBE0-D3(BJ) structures, with shared vibrational and spin–orbit terms. CCSD(T) is in a triple-zeta basis, with MP2's correction to quadruple zeta. A member may never have been made. The check that follows covers only the members that are marked as within it. On 16 measured enthalpies of reductive elimination (of H2, CH4, SiH4 or a halogen, mostly from groups 13 and 14), ωB97M-V is off by a mean of 11 kJ/mol (3.7%), and passes the marks that were set beforehand."], "members": [{"member": "InH2(OEt) (Z = H)", "ωB97M-V": 95.2, "PBE0-D3(BJ)": 102.1, "r²SCAN-D4": 104.2, "ωB97M(2)": 100.5, "CCSD(T)": 101.7}, {"member": "InCl2(OEt) (Z = Cl)", "ωB97M-V": 69.1, "PBE0-D3(BJ)": 76.1, "r²SCAN-D4": 77.2, "ωB97M(2)": 75.3, "CCSD(T)": 76.1}, {"member": "In(OEt)3 (Z = OEt, ethoxo)", "ωB97M-V": 68.6, "PBE0-D3(BJ)": 76.1, "r²SCAN-D4": 77.3, "ωB97M(2)": 75.1, "CCSD(T)": 76.1}], "agreement": {"margin": 4.0, "all methods": {"on_each_member's_sign": {"agree": 3, "disagree": 0}, "on_each_pair's_order": {"agree": 2, "disagree": 0, "too_close_to_tell": 1}}, "PBE0-D3(BJ) against ωB97M-V": {"on_each_member's_sign": {"agree": 3, "disagree": 0}, "on_each_pair's_order": {"agree": 2, "disagree": 0, "too_close_to_tell": 1}, "mean_difference": 7.13, "mean_absolute_difference_as_percent_of_the_mean_size": 9.2, "mean_absolute_difference_in_changes_between_members_as_percent_of_their_mean_size": 2.3}, "r²SCAN-D4 against ωB97M-V": {"on_each_member's_sign": {"agree": 3, "disagree": 0}, "on_each_pair's_order": {"agree": 2, "disagree": 0, "too_close_to_tell": 1}, "mean_difference": 8.6, "mean_absolute_difference_as_percent_of_the_mean_size": 11.1, "mean_absolute_difference_in_changes_between_members_as_percent_of_their_mean_size": 3.4}, "ωB97M(2) against ωB97M-V": {"on_each_member's_sign": {"agree": 3, "disagree": 0}, "on_each_pair's_order": {"agree": 2, "disagree": 0, "too_close_to_tell": 1}, "mean_difference": 6.0, "mean_absolute_difference_as_percent_of_the_mean_size": 7.7, "mean_absolute_difference_in_changes_between_members_as_percent_of_their_mean_size": 4.5}, "CCSD(T) against ωB97M-V": {"on_each_member's_sign": {"agree": 3, "disagree": 0}, "on_each_pair's_order": {"agree": 2, "disagree": 0, "too_close_to_tell": 1}, "mean_difference": 7.0, "mean_absolute_difference_as_percent_of_the_mean_size": 9.0, "mean_absolute_difference_in_changes_between_members_as_percent_of_their_mean_size": 3.8}}}, {"quantity": "the saddle point's enthalpy over the separate reactants at 298 K, in kJ/mol", "methods_and_checks": ["Single points, in Gaussian bases, on PBE0-D3(BJ) structures, with shared vibrational and spin–orbit terms. CCSD(T) is in a triple-zeta basis, with MP2's correction to quadruple zeta. A member may never have been made. The check that follows covers only the members that are marked as within it. A check on 9 measured activation energies (of β-hydride elimination from alkyls of B, Al and Ga, and of the decay of SiH4, Si2H6 and GeH4) missed its marks, as only 5 gave a saddle in PBE0. With ωB97M-V added for such saddles, 9 of the same cases give one, and ωB97M-V is off by a mean of 10 kJ/mol (6.3%), and most on Si2H6, whose saddle lies under its products. Its changes between like molecules are 83% off, and too few are clear for a verdict."], "members": [{"member": "InH2(OEt) (Z = H)", "ωB97M-V": 104.2, "PBE0-D3(BJ)": 101.1, "r²SCAN-D4": 91.7, "ωB97M(2)": 108.3, "CCSD(T)": 109.8}, {"member": "InCl2(OEt) (Z = Cl)", "ωB97M-V": 116.4, "PBE0-D3(BJ)": 114.1, "r²SCAN-D4": 106.4, "ωB97M(2)": 120.4, "CCSD(T)": 122.2}, {"member": "In(OEt)3 (Z = OEt, ethoxo)", "ωB97M-V": 124.7, "PBE0-D3(BJ)": 121.4, "r²SCAN-D4": 112.2, "ωB97M(2)": 129.8, "CCSD(T)": 130.8}], "agreement": {"margin": 4.0, "all methods": {"on_each_member's_sign": {"agree": 3, "disagree": 0}, "on_each_pair's_order": {"agree": 3, "disagree": 0}}, "PBE0-D3(BJ) against ωB97M-V": {"on_each_member's_sign": {"agree": 3, "disagree": 0}, "on_each_pair's_order": {"agree": 3, "disagree": 0}, "mean_difference": -2.9, "mean_absolute_difference_as_percent_of_the_mean_size": 2.5, "mean_absolute_difference_in_changes_between_members_as_percent_of_their_mean_size": 4.9}, "r²SCAN-D4 against ωB97M-V": {"on_each_member's_sign": {"agree": 3, "disagree": 0}, "on_each_pair's_order": {"agree": 3, "disagree": 0}, "mean_difference": -11.7, "mean_absolute_difference_as_percent_of_the_mean_size": 10.1, "mean_absolute_difference_in_changes_between_members_as_percent_of_their_mean_size": 12.2}, "ωB97M(2) against ωB97M-V": {"on_each_member's_sign": {"agree": 3, "disagree": 0}, "on_each_pair's_order": {"agree": 3, "disagree": 0}, "mean_difference": 4.4, "mean_absolute_difference_as_percent_of_the_mean_size": 3.8, "mean_absolute_difference_in_changes_between_members_as_percent_of_their_mean_size": 5.4}, "CCSD(T) against ωB97M-V": {"on_each_member's_sign": {"agree": 3, "disagree": 0}, "on_each_pair's_order": {"agree": 3, "disagree": 0}, "mean_difference": 5.83, "mean_absolute_difference_as_percent_of_the_mean_size": 5.1, "mean_absolute_difference_in_changes_between_members_as_percent_of_their_mean_size": 2.4}}}]}